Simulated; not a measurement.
{"formula": "Rb2LiNbS4", "space_group": "Fddd", "property": "spin–orbit splittings at the band edges", "method": {"name": "r²SCAN with spin–orbit coupling", "program": "dft", "known_error": "In our tests on 11 semiconductors with no atom heavier than tellurium, r²SCAN's split-off energies were typically 5% under the measured ones (in Carrier and Wei, arXiv:cond-mat/0403409), while its gaps are usually too narrow, and its spin splittings have had only one test against measurement (Sakano et al., arXiv:1205.3005)."}, "notes": ["The bands, and so the gap, were made self-consistent with spin–orbit coupling, with no atom moved.", "The crystal has an inversion, which with time reversal keeps every level twofold, so no band's spins are split.", "Coordinates of k are in the reciprocal axes of the conventional cell.", "The remaining notes are on the crystal's structure and ground state.", "The gap in r²SCAN+rVV10 is typically 20 to 30% too narrow, by our tests."], "caution": "The crystal's structure or ground state is in some doubt; see the notes after the results.", "values": {"r²SCAN_gap_without_the_coupling_eV": 2.52, "r²SCAN_gap_with_the_coupling_eV": 2.52, "valence_top_at": "near k = (0.52, 0.06, 0.02)", "conduction_bottom_at": "Γ", "valence_spin_splitting_meV": 0, "valence_spin_splitting_coefficient_α_eV_Å": 0, "conduction_spin_splitting_meV": 0, "conduction_spin_splitting_coefficient_α_eV_Å": 0}, "structure": {"origin_choice": 2, "cell": {"a": 5.816, "b": 13.294, "c": 23.58}, "sites": [["Rb", "16g", 0.125, 0.125, 0.3014], ["Li", "8a", 0.125, 0.125, 0.125], ["Nb", "8b", 0.125, 0.125, 0.625], ["S", "32h", 0.1095, 0.2758, 0.8216]], "relaxed_in": "r²SCAN+rVV10", "starting_structure": "a calculated one from the Alexandria database"}, "ground_state": {"method": "r²SCAN+rVV10", "program": "dft", "energy_above_hull_meV_per_atom": 28, "magnetic_order": "none"}, "notes_on_the_results": {"notes": ["Without the coupling, neither edge is a threefold level that lies clear of the other bands, so no split-off energy is given.", "The remaining notes are on the crystal's structure and ground state.", "The crystal lies 28 meV per atom above another structure of this formula, a measured one (COD 1535648) in space group P-1."]}, "run_times": {"this_property": ["r²SCAN single point, 2 runs (16 atoms): 20 s (20 k-points) and 30 s (120 k-points) on 4 vCPUs (Intel Xeon).", "r²SCAN single point with band energies (16 atoms, 20 k-points, bands at 42 k-points): 9 s on 16 vCPUs (Intel Xeon).", "r²SCAN single point with band energies, 2 runs (16 atoms, 20 k-points): 15 s (bands at 15 k-points) and 19 s (bands at 20 k-points) on 4 vCPUs (Intel Xeon).", "r²SCAN+SOC single point with band energies (16 atoms, 20 k-points, with a search for the band edges over many further k-points): 32 s on 16 vCPUs (Intel Xeon).", "Together these used 17 vCPU-minutes."]}}